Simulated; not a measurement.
{"formula": "BaTeO3", "space_group": "P2_1/m", "property": "point defect", "of": {"defect": "La on Ba's site"}, "method": {"name": "HSE06 supercell at one k-point, with the atoms held where r²SCAN left them after a search in PBEsol, and corrected for its size", "program": "VASP 6.6.1, with our DFT code for the band gap and the permittivities, and pydefect 0.10.1 for the correction", "known_error": "Twenty donors' levels were 0.13 eV from measured ones on average, but the eight deeper than 0.1 eV were 0.3 off and the worst 1.2."}, "notes": ["Charges from +2 to −1 were calculated, in a supercell of 60 atoms whose images lie 11.2 Å apart. There, at one mean-value k-point, away from Γ, VASP relaxed ten defect structures with PBEsol, and then, with r²SCAN, the best at each charge that the defect held. A relaxation stops, often at its first step in the second functional, once it is predicted to gain under 4 meV more in the first or 8 meV in the second, and that gain is counted. One that runs out of steps may have up to 50 meV left. The size correction (after Kumagai and Oba) uses a static permittivity of 8.9 to 19.6 by axis.", "Only the nearest neighbours are listed, so longer bonds may be left out.", "The remaining notes are on the crystal's structure and ground state.", "The gap in r²SCAN is typically 20 to 30% too narrow, by our tests."], "caution": "Some of these results are doubtful; see the notes after them.", "structure": {"cell": {"a": 4.638, "b": 5.937, "c": 7.102, "beta": 106.33}, "sites": [["Ba", "2e", 0.1608, 0.25, 0.3107], ["Te", "2e", 0.4292, 0.25, 0.8505], ["O", "2e", 0.8453, 0.25, 0.8872], ["O", "4f", 0.3223, 0.0123, 0.672]], "relaxed_in": "r²SCAN", "starting_structure": "a measured one from the Crystallography Open Database"}, "values": {"host_band_gap_eV": 3.9, "stable_charges": null, "transition_levels": [{"charges": "+1/0", "above_valence_band_eV": null, "below_conduction_band_eV": null}, {"charges": "0/-1", "above_valence_band_eV": null, "below_conduction_band_eV": null}]}, "ground_state": {"method": "r²SCAN", "program": "our DFT code", "energy_above_hull_meV_per_atom": 0, "magnetic_order": "none"}, "repeats": [{"of": "the study of a defect in HSE06", "report": ["Where the record gives no value, any figure that this repeat has for it isn't a value either.", "Our DFT code repeated one HSE06 run for each charge that counts, on the structure that was picked from VASP's runs, with its own PAW files. Counting from the valence-band top, it has (+2/+1) at 0.04 eV (0.03 eV); (+1/0) not settled (not settled); (0/−1) not settled (not settled). VASP's values are in brackets. The gap, the step from the supercell's k-point to the true valence-band top and the permittivity weren't repeated. Our DFT code's orbitals weren't examined, so VASP's runs decide which states count.", "These further numbers aren't settled. A state at a charge of 0 isn't counted, since a carrier is bound less than in r²SCAN with its self-interaction taken out. If it is counted, then by our DFT code's own states, at +2, +1, 0 and −1, (+1/0) lies 0.44 eV below the conduction-band bottom, and (0/−1) lies 0.36 eV below the conduction-band bottom.", "The repeat doesn't remove any doubt that the notes give."], "run_times": {"this_calculation": ["Our DFT code, HSE06 single point, 5 runs (60 atoms, 1 k-point): from 50 s (charged cell) to 1.9 min (spin-polarised, charged cell) on 16 vCPUs (AMD EPYC), summing to 6.7 min.", "pydefect, finite-size charge corrections, 3 runs: 3 s each on 4 vCPUs (AMD EPYC), summing to 9 s.", "Our DFT code, r²SCAN single point with band energies (10 atoms, 108 k-points, bands at 26 k-points): 16 s on 4 vCPUs (AMD EPYC).", "Together these used 1.8 vCPU-hours."]}}], "notes_on_the_results": {"notes": ["VASP then ran HSE06 on five of the defect's structures and on the perfect cell, with the atoms held. Those are the states that were stable in r²SCAN or might become so, and the hybrid hasn't tested any other charge. The valence-band top is the perfect cell's highest level, moved by r²SCAN's step from its k-point to the true top, and the gap of 3.9 eV is HSE06's by our DFT code. These values leave out spin–orbit coupling, which hardly changes the ground state's gap.", "A charge of +2 isn't counted, since its last carriers may belong to the host, and stay near the defect only in so small a cell. But it may be a real state of the defect.", "As the Fermi level rises through the gap, the defect's charge seems to go from +2 to +1, then 0, then −1. (+2/+1) isn't settled, and came out 0.03 eV above the valence-band top and 3.86 eV below the conduction-band bottom. (+1/0) isn't settled: at a charge of 0, the study in r²SCAN, with self-interaction taken out, traps its electron, and the hybrid binds it less than that study does, and by under 0.6 eV if at all, on a structure from that study. Whatever that state's energy, the charges +1 and −1 cross 3.50 eV above the valence-band top and 0.39 eV below the conduction-band bottom, so the donor level is at least that deep. (0/−1) isn't settled: at a charge of 0, the study in r²SCAN, with self-interaction taken out, traps its electron, and the hybrid binds it less than that study does, and by under 0.6 eV if at all, on a structure from that study. The charge of −1 may not be stable at all, since the state at a charge of 0 may lie lower.", "Counting from the valence-band top, the study from r²SCAN's energies, in the same gap, has (+1/0) at 3.01 eV; (0/−1) unsettled at 3.62 eV. That study's energy at a charge of 0 isn't plain r²SCAN's, whose self-interaction tends to spread a carrier. The trapped electron's energy is taken from its orbital, as calculated in the same structure without that carrier. Not all of that study's levels are settled.", "At a charge of +1, it has 7 O at 2.46 to 2.65 Å, where Ba had 9 O at 2.76 to 3.28 Å (of which 2 O are now 3.69 to 3.76 Å away). At a charge of +2, with one unpaired electron and 63% of the atoms' spin on two O and one Te, it has 7 O at 2.46 to 2.77 Å, where Ba had 9 O at 2.76 to 3.28 Å (of which 2 O are now 3.85 Å away), and lies 0.3 Å off the site. At a charge of −1, it has 7 O at 2.39 to 2.87 Å, where Ba had 9 O at 2.76 to 3.28 Å (of which 2 O are now 3.74 Å away), and lies 0.3 Å off the site.", "With self-interaction taken out, the study in r²SCAN traps an electron 0.88 eV from the conduction-band bottom, at a charge of 0. Methods can differ by half an eV or more on such a carrier, even on one structure.", "Where La has a partly filled d or f shell, its levels are less sure, since its structures and spins are r²SCAN's, and a hybrid too can misplace such a shell. That near the valence-band top, and at so high a charge, (+2/+1) may not lie in the gap at all, given the error of the correction for the cell's size.", "These further numbers aren't settled. A state at a charge of 0 isn't counted, since a carrier is bound less than in r²SCAN with its self-interaction taken out. If it is counted, then by HSE06's own states, at +2, +1, 0 and −1, (+1/0) lies 0.44 eV below the conduction-band bottom, and (0/−1) lies 0.35 eV below the conduction-band bottom.", "HSE06 often makes so wide a gap too narrow, by a few tenths of an eV or, in the widest, by over 2 eV, so levels may lie further from one edge or both than is given, and one just inside the true gap may be missed."]}, "run_times": {"this_property": ["Our DFT code, r²SCAN single point (10 atoms, 48 k-points): 10 s on 4 vCPUs (Intel Xeon 6975P-C).", "Our DFT code, HSE06 single point with band energies (10 atoms, 36 k-points, bands at 4 k-points): 57 s on 16 vCPUs (AMD EPYC).", "Our DFT code, r²SCAN single point with band energies (10 atoms, 108 k-points, bands at 4 k-points): 12 s on 4 vCPUs (AMD EPYC).", "Our DFT code, r²SCAN DFPT Γ-point phonons, permittivity and Born charges with their ground state (10 atoms, 48 k-points, further k-points of its own for the field's response): 4.5 min on 4 vCPUs (AMD EPYC 7R43).", "Our DFT code, r²SCAN DFPT Γ-point phonons with their ground state (10 atoms, 200 k-points): 18 s on 16 vCPUs (AMD EPYC 9R45).", "pydefect, finite-size charge corrections, 23 runs: 2 to 4 s each on 4 vCPUs, summing to 66 s.", "Its runs, timed or not, include those on the perfect crystal, and the semilocal search for the defect's structures."]}}